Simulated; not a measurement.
{"formula": "CuAg12Au3", "space_group": "P4/mmm", "property": "optical response and colour of a metal", "method": {"name": "r²SCAN", "program": "dft", "known_error": "In our tests on 21 metals, its reflectance near 633 nm missed the measured one by 4 percentage points in the median, but by 19 to 28 in copper, TiN and AuAl₂, and in an earlier test by 38 in VN."}, "notes": ["The spectrum is that of independent particles, without local fields or spin–orbit coupling. The free electrons' damping isn't calculated, but taken as 0.1 eV. The transitions between bands are smeared by 0.1 eV, and their lifetimes, which would smooth peaks and dips, are left out.", "A reflectance is a flat surface's at normal incidence, and the colour is that of its mirror reflection in daylight. They and ε are means over polarisations. The film is free-standing and has that mean ε, and the sunlight is AM1.5G. The sphere is far smaller than the wavelength, and a value for a range is a mean over photon energy.", "r²SCAN puts the filled d bands of Ag too high, so any transitions from them begin too low, in a true metal by some tenths of an eV.", "The lowest plasmon is taken as the first energy at which ε₁ rises through zero with an ε₂ under 2, or under 5 if that zero is sharp."], "values": {"unscreened_plasma_energy_of_free_electrons_eV": 8.08, "least_unscreened_plasma_energy_over_polarisations_eV": 8.01, "polarisation_of_plasmon_and_onset": "none, as they are those of the mean ε", "lowest_plasmon_eV": null, "interband_onset_eV": null, "reflectance_percent": {"450 nm": 65, "550 nm": 91, "633 nm": 96, "650 nm": 96}, "permittivity_at_633_nm": {"ε1": -16, "ε2": 1.5}, "interband_ε2": {"0.5 eV": 53, "0.75 eV": 19, "1 eV": 5.8, "1.25 eV": 2.6, "1.5 eV": 1.5, "2 eV": 0.64, "3 eV": 3.1, "5 eV": 4.3}, "plasmonic_quality_−ε1/ε2_at_633_nm": 11, "colour_CIELAB": {"L*": 96, "a*": -2, "b*": 20, "C*": 20}, "sunlight_absorbed_by_an_opaque_piece_percent": 12, "daylight_through_a_10_nm_film_percent": 61, "width_of_hyperbolic_range_eV": 0.0, "absorption_of_a_small_sphere_in_water_um2_per_um3": {"400 to 700 nm": 43, "700 to 1350 nm": 0.51}, "mean_interband_ε2_from_800_to_2500_nm": 13}, "structure": {"cell": {"a": 4.085, "c": 16.267}, "sites": [["Cu", "1a", 0, 0, 0], ["Ag", "1c", 0.5, 0.5, 0], ["Ag", "1d", 0.5, 0.5, 0.5], ["Ag", "2h", 0.5, 0.5, 0.2456], ["Ag", "4i", 0, 0.5, 0.1183], ["Ag", "4i", 0, 0.5, 0.3728], ["Au", "1b", 0, 0, 0.5], ["Au", "2g", 0, 0, 0.2457]], "relaxed_in": "r²SCAN", "starting_structure": "a calculated one from the Alexandria database"}, "ground_state": {"method": "r²SCAN", "program": "dft", "energy_above_hull_meV_per_atom": 26, "magnetic_order": "none"}, "notes_on_the_results": {"notes": ["The free electrons' plasma energy is 8.08 eV (8.1 across c and 8.0 along c). The mean ε₁ first rises through zero at 6.85 eV, but with an ε₂ of 2.4 that is too damped to count as a plasmon. With such a loss a zero counts only if its width is under a fifth of its energy, and this one's width is more than that energy. The mean ε has no plasmon up to 24 eV.", "Up to 8 eV, the mean ε₂ of the transitions between bands has a local peak of 5.2 at 4.4 eV. It is already over 1 at 0.3 eV, the lowest energy that is looked at, so no onset is given. But it falls under 1 higher up. Counting only energies below 5 eV, it stays there longest from 1.70 eV, and that stretch ends at 2.26 eV.", "Between 0.5 and 5 eV, a small sphere of it in water absorbs with its most prominent peak at 2.88 eV, where its cross-section for each volume is 101 μm² per μm³ and ε is −3.4 + 3.0i for the polarisation that absorbs most. The sphere's plasmon needs ε₁ near −3.5 and a small ε₂."]}, "run_times": {"this_property": ["r²SCAN single point with independent-particle optics (16 atoms, 256 k-points, 128-point k-mesh for the optics, 240 bands, k·p interpolation between the k-points): 7.4 min on 4 vCPUs (Intel Xeon)."]}}